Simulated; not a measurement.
{"formula": "Pd3S", "space_group": "Cmcm", "property": "pair of antisites", "of": {"defect": "Pd and S on each other's sites", "ends_as": "another defect, in which an exchanged atom lies far from the site that it was given", "charge": 0}, "method": {"name": "r²SCAN supercell, relaxed in a fixed cell", "program": "dft", "known_error": "It wasn't checked against measurement; in seven tests a larger cell changed it by up to 0.34 eV, and may change it by more where the two atoms aren't neighbours or leave their sites."}, "notes": ["Two nearby atoms of unlike elements, from among Pd and S, were exchanged in a supercell of 64 atoms that repeats every 10.7 Å, and all atoms were relaxed in the fixed cell.", "An element's sites are numbered in the order in which the structure lists them."], "caution": "Some of these results are doubtful; see the notes after them.", "values": {"energy_to_exchange_two_nearby_atoms_eV": 2.15}, "structure": {"cell": {"a": 7.357, "b": 5.353, "c": 6.41}, "sites": [["Pd", "4a", 0, 0, 0], ["Pd", "8g", 0.1942, 0.3451, 0.25], ["S", "4c", 0, 0.6918, 0.25]], "relaxed_in": "r²SCAN", "starting_structure": "a calculated one from the Materials Project"}, "ground_state": {"method": "r²SCAN", "program": "dft", "energy_above_hull_meV_per_atom": 0, "magnetic_order": "none"}, "notes_on_the_results": {"notes": ["The cheapest pair is Pd1–S (2.30 Å), whose exchange takes 2.15 eV.", "The exchanged S ends 1.2 Å and the exchanged Pd ends 1.5 Å from the site that it was given, so the energy is that of what the swap turns into, and not of a plain pair of antisites. The distances that shorten by 0.4 Å or more, to under 3.6 Å, are 1 Pd–S from 3.21 to 2.25 Å, 2 Pd–S from 2.88 to 2.34 Å, 1 Pd–S from 3.81 to 2.37 Å, 2 Pd–Pd from 3.51 to 2.71 Å, 1 Pd–Pd from 4.04 to 2.97 Å, 8 Pd–Pd from 3.46 to 3.02 Å and 10 more, which may include new bonds. Besides, 1 S and 1 Pd move by 1.2 to 1.5 Å.", "A learned potential (PET-OMat) gave DFT its first guesses. It finds the crystal itself ready to distort, which may be its own error, so it didn't look for other minima, and one may be lower. Also relaxed: Pd2–S (2.34 Å), 0.65 eV higher. A further pair was relaxed only with that potential, which can't rule out Pd2–S (2.39 Å). The relaxation kept any symmetry that the pair has, which may be all that stops its atoms from going back."]}, "run_times": {"this_property": ["The learned potential PET-OMat, relaxations of a supercell with an antisite pair (64 atoms, 3 defect positions): 57 s on 16 vCPUs (AMD EPYC).", "r²SCAN relaxation in a fixed cell, 3 runs (64 atoms, 3×3×3 k-mesh): from 72 s (4 steps) to 1.8 min (5 steps) on 16 vCPUs (AMD EPYC), summing to 4.3 min.", "r²SCAN single point, 6 runs: from 7 s (8 atoms, 1,152 k-points) to 3.3 min (64 atoms, 144 k-points) on 16 vCPUs (AMD EPYC), summing to 11 min.", "r²SCAN single point (8 atoms, 216 k-points): 6 s on 4 vCPUs (AMD EPYC).", "Together these used 4.5 vCPU-hours.", "Its runs, timed or not, include those on the perfect crystal."]}}